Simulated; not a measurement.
{"series": "A molecule breaks one of a surface atom's bonds (the etchant: HF; the proton's relay: none; the surface: Si₀.₅Ge₀.₅(100)-(2×1), with one H on each dimer atom; the site: 5; the atom's end groups: F; the atom's bonds to the solid: 3; the kind of bond: one to the solid)", "what_changes": "the bond", "about": "These values are gathered from the members' own records, and the series may have further members that aren't given here. A pair of members is compared in the methods that have both. The methods disagree on it if two put it in opposite orders, each by more than any stated margin, and it's otherwise too close to tell if one is within that margin. Signs are counted likewise. A percentage is null where the mean size is within the margin. Agreement between methods doesn't show that they're right.", "quantities": [{"quantity": "the barrier from the lowest earlier minimum on the surface to the saddle, in eV", "methods_and_checks": ["Plane-wave PAW DFT on slabs in VASP 6.6.1, with no zero-point terms. A learned potential proposed the structures, r²SCAN+rVV10 converged them, and any other method is a single point on those. Where 17 saddles from the same search were set against experiments, mostly for small molecules on silicon and metals, r²SCAN+rVV10's energy from the gas was off by 0.38 eV on average (70% of their mean size), and too low in 16. Against seven measured activation energies of eliminations from silanes, halodisilanes and germanes in the gas, r²SCAN+rVV10 with zero-point terms was off by 0.18 eV on average (8%), and missed our mark on the changes between like reactions (0.28 eV off, or about 100% of their mean size). On those molecules ωB97M-V (7%) and CCSD(T) (5%) met our marks. The highest step of one atom's removal didn't predict the measured activation energies of eight whole etches of Si and SiO₂, and missed our mark. Three of those, all by halogens or their atoms, had a stage for which no path to a stable product was found, and the other five were off by 0.8 eV on average (about 80%). These checks, and any counts of repeated searches, are from calculations in our DFT code, another code. The quickest 26 of 28 steps that were searched afresh in both codes had the same sort of outcome, though in one a search found only a part of the path. Their r²SCAN+rVV10 barriers and other energies differed by a mean 0.018 eV (under 2%), and by at most 0.05 eV but for two reaction energies (0.13 and 0.28 eV), whose searches probably found different products. The other 2 weren't compared. RPBE has no dispersion term, so can put a state that dispersion binds, as it does a large adsorbed molecule, far too high. The methods' agreement is therefore also counted without it. A value “on a cluster” is a hybrid's on the slab, corrected to the named method on a cluster that is cut from it, and so isn't independent of that hybrid's."], "members": [{"member": "to *Ge (a back bond)", "note": "Its own record lists a doubt.", "r²SCAN+rVV10": 1.75, "HSE06-D3(BJ)": 1.93, "rev-vdW-DF2": 1.69, "RPBE": 1.78, "ωB97M-V on a cluster": 1.99}, {"member": "to *Si (a back bond)", "note": "Its own record lists a doubt.", "r²SCAN+rVV10": 1.84, "HSE06-D3(BJ)": 2.0, "rev-vdW-DF2": 1.76, "RPBE": 1.79, "ωB97M-V on a cluster": 2.1}, {"member": "to *SiH (a dimer bond)", "note": "Its own record lists a doubt.", "r²SCAN+rVV10": 1.61, "HSE06-D3(BJ)": 1.66, "rev-vdW-DF2": 1.5, "RPBE": 1.53, "ωB97M-V on a cluster": 1.75}], "agreement": {"margin": 0.03, "all methods but RPBE and ωB97M-V on a cluster": {"on_each_member's_sign": {"agree": 3, "disagree": 0}, "on_each_pair's_order": {"agree": 3, "disagree": 0}}, "all methods": {"on_each_member's_sign": {"agree": 3, "disagree": 0}, "on_each_pair's_order": {"agree": 2, "disagree": 0, "too_close_to_tell": 1}}, "HSE06-D3(BJ) against r²SCAN+rVV10": {"on_each_member's_sign": {"agree": 3, "disagree": 0}, "on_each_pair's_order": {"agree": 3, "disagree": 0}, "mean_difference": 0.13, "mean_absolute_difference_as_percent_of_the_mean_size": 7.5, "mean_absolute_difference_in_changes_between_members_as_percent_of_their_mean_size": 56.5}, "rev-vdW-DF2 against r²SCAN+rVV10": {"on_each_member's_sign": {"agree": 3, "disagree": 0}, "on_each_pair's_order": {"agree": 3, "disagree": 0}, "mean_difference": -0.0833, "mean_absolute_difference_as_percent_of_the_mean_size": 4.8, "mean_absolute_difference_in_changes_between_members_as_percent_of_their_mean_size": 21.7}, "RPBE against r²SCAN+rVV10": {"on_each_member's_sign": {"agree": 3, "disagree": 0}, "on_each_pair's_order": {"agree": 2, "disagree": 0, "too_close_to_tell": 1}, "mean_difference": -0.0333, "mean_absolute_difference_as_percent_of_the_mean_size": 3.1, "mean_absolute_difference_in_changes_between_members_as_percent_of_their_mean_size": 47.8}, "ωB97M-V on a cluster against r²SCAN+rVV10": {"on_each_member's_sign": {"agree": 3, "disagree": 0}, "on_each_pair's_order": {"agree": 3, "disagree": 0}, "mean_difference": 0.213, "mean_absolute_difference_as_percent_of_the_mean_size": 12.3, "mean_absolute_difference_in_changes_between_members_as_percent_of_their_mean_size": 52.2}}}, {"quantity": "the largest rise on the whole way from the reactants to the products, any desorption included, in eV", "methods_and_checks": ["Plane-wave PAW DFT on slabs in VASP 6.6.1, with no zero-point terms. A learned potential proposed the structures, r²SCAN+rVV10 converged them, and any other method is a single point on those. Where 17 saddles from the same search were set against experiments, mostly for small molecules on silicon and metals, r²SCAN+rVV10's energy from the gas was off by 0.38 eV on average (70% of their mean size), and too low in 16. Against seven measured activation energies of eliminations from silanes, halodisilanes and germanes in the gas, r²SCAN+rVV10 with zero-point terms was off by 0.18 eV on average (8%), and missed our mark on the changes between like reactions (0.28 eV off, or about 100% of their mean size). On those molecules ωB97M-V (7%) and CCSD(T) (5%) met our marks. The highest step of one atom's removal didn't predict the measured activation energies of eight whole etches of Si and SiO₂, and missed our mark. Three of those, all by halogens or their atoms, had a stage for which no path to a stable product was found, and the other five were off by 0.8 eV on average (about 80%). These checks, and any counts of repeated searches, are from calculations in our DFT code, another code. The quickest 26 of 28 steps that were searched afresh in both codes had the same sort of outcome, though in one a search found only a part of the path. Their r²SCAN+rVV10 barriers and other energies differed by a mean 0.018 eV (under 2%), and by at most 0.05 eV but for two reaction energies (0.13 and 0.28 eV), whose searches probably found different products. The other 2 weren't compared. RPBE has no dispersion term, so can put a state that dispersion binds, as it does a large adsorbed molecule, far too high. The methods' agreement is therefore also counted without it. A value “on a cluster” is a hybrid's on the slab, corrected to the named method on a cluster that is cut from it, and so isn't independent of that hybrid's."], "members": [{"member": "to *Ge (a back bond)", "note": "Its own record lists a doubt.", "r²SCAN+rVV10": 1.75, "HSE06-D3(BJ)": 1.93, "rev-vdW-DF2": 1.69, "RPBE": 1.78, "ωB97M-V on a cluster": 1.99}, {"member": "to *Si (a back bond)", "note": "Its own record lists a doubt.", "r²SCAN+rVV10": 1.84, "HSE06-D3(BJ)": 2.0, "rev-vdW-DF2": 1.76, "RPBE": 1.79, "ωB97M-V on a cluster": 2.1}, {"member": "to *SiH (a dimer bond)", "note": "Its own record lists a doubt.", "r²SCAN+rVV10": 1.61, "HSE06-D3(BJ)": 1.66, "rev-vdW-DF2": 1.5, "RPBE": 1.53, "ωB97M-V on a cluster": 1.75}], "agreement": {"margin": 0.03, "all methods but RPBE and ωB97M-V on a cluster": {"on_each_member's_sign": {"agree": 3, "disagree": 0}, "on_each_pair's_order": {"agree": 3, "disagree": 0}}, "all methods": {"on_each_member's_sign": {"agree": 3, "disagree": 0}, "on_each_pair's_order": {"agree": 2, "disagree": 0, "too_close_to_tell": 1}}, "HSE06-D3(BJ) against r²SCAN+rVV10": {"on_each_member's_sign": {"agree": 3, "disagree": 0}, "on_each_pair's_order": {"agree": 3, "disagree": 0}, "mean_difference": 0.13, "mean_absolute_difference_as_percent_of_the_mean_size": 7.5, "mean_absolute_difference_in_changes_between_members_as_percent_of_their_mean_size": 56.5}, "rev-vdW-DF2 against r²SCAN+rVV10": {"on_each_member's_sign": {"agree": 3, "disagree": 0}, "on_each_pair's_order": {"agree": 3, "disagree": 0}, "mean_difference": -0.0833, "mean_absolute_difference_as_percent_of_the_mean_size": 4.8, "mean_absolute_difference_in_changes_between_members_as_percent_of_their_mean_size": 21.7}, "RPBE against r²SCAN+rVV10": {"on_each_member's_sign": {"agree": 3, "disagree": 0}, "on_each_pair's_order": {"agree": 2, "disagree": 0, "too_close_to_tell": 1}, "mean_difference": -0.0333, "mean_absolute_difference_as_percent_of_the_mean_size": 3.1, "mean_absolute_difference_in_changes_between_members_as_percent_of_their_mean_size": 47.8}, "ωB97M-V on a cluster against r²SCAN+rVV10": {"on_each_member's_sign": {"agree": 3, "disagree": 0}, "on_each_pair's_order": {"agree": 3, "disagree": 0}, "mean_difference": 0.213, "mean_absolute_difference_as_percent_of_the_mean_size": 12.3, "mean_absolute_difference_in_changes_between_members_as_percent_of_their_mean_size": 52.2}}}, {"quantity": "the saddle's energy from the gas, in eV", "methods_and_checks": ["Plane-wave PAW DFT on slabs in VASP 6.6.1, with no zero-point terms. A learned potential proposed the structures, r²SCAN+rVV10 converged them, and any other method is a single point on those. Where 17 saddles from the same search were set against experiments, mostly for small molecules on silicon and metals, r²SCAN+rVV10's energy from the gas was off by 0.38 eV on average (70% of their mean size), and too low in 16. Against seven measured activation energies of eliminations from silanes, halodisilanes and germanes in the gas, r²SCAN+rVV10 with zero-point terms was off by 0.18 eV on average (8%), and missed our mark on the changes between like reactions (0.28 eV off, or about 100% of their mean size). On those molecules ωB97M-V (7%) and CCSD(T) (5%) met our marks. The highest step of one atom's removal didn't predict the measured activation energies of eight whole etches of Si and SiO₂, and missed our mark. Three of those, all by halogens or their atoms, had a stage for which no path to a stable product was found, and the other five were off by 0.8 eV on average (about 80%). These checks, and any counts of repeated searches, are from calculations in our DFT code, another code. The quickest 26 of 28 steps that were searched afresh in both codes had the same sort of outcome, though in one a search found only a part of the path. Their r²SCAN+rVV10 barriers and other energies differed by a mean 0.018 eV (under 2%), and by at most 0.05 eV but for two reaction energies (0.13 and 0.28 eV), whose searches probably found different products. The other 2 weren't compared. RPBE has no dispersion term, so can put a state that dispersion binds, as it does a large adsorbed molecule, far too high. The methods' agreement is therefore also counted without it. A value “on a cluster” is a hybrid's on the slab, corrected to the named method on a cluster that is cut from it, and so isn't independent of that hybrid's."], "members": [{"member": "to *Ge (a back bond)", "note": "Its own record lists a doubt.", "r²SCAN+rVV10": 1.2, "HSE06-D3(BJ)": 1.45, "rev-vdW-DF2": 1.19, "RPBE": 1.58, "ωB97M-V on a cluster": 1.48}, {"member": "to *Si (a back bond)", "note": "Its own record lists a doubt.", "r²SCAN+rVV10": 1.26, "HSE06-D3(BJ)": 1.51, "rev-vdW-DF2": 1.24, "RPBE": 1.61, "ωB97M-V on a cluster": 1.57}, {"member": "to *SiH (a dimer bond)", "note": "Its own record lists a doubt.", "r²SCAN+rVV10": 1.03, "HSE06-D3(BJ)": 1.17, "rev-vdW-DF2": 0.97, "RPBE": 1.34, "ωB97M-V on a cluster": 1.24}], "agreement": {"margin": 0.03, "all methods but RPBE and ωB97M-V on a cluster": {"on_each_member's_sign": {"agree": 3, "disagree": 0}, "on_each_pair's_order": {"agree": 3, "disagree": 0}}, "all methods": {"on_each_member's_sign": {"agree": 3, "disagree": 0}, "on_each_pair's_order": {"agree": 2, "disagree": 0, "too_close_to_tell": 1}}, "HSE06-D3(BJ) against r²SCAN+rVV10": {"on_each_member's_sign": {"agree": 3, "disagree": 0}, "on_each_pair's_order": {"agree": 3, "disagree": 0}, "mean_difference": 0.213, "mean_absolute_difference_as_percent_of_the_mean_size": 18.3, "mean_absolute_difference_in_changes_between_members_as_percent_of_their_mean_size": 47.8}, "rev-vdW-DF2 against r²SCAN+rVV10": {"on_each_member's_sign": {"agree": 3, "disagree": 0}, "on_each_pair's_order": {"agree": 3, "disagree": 0}, "mean_difference": -0.03, "mean_absolute_difference_as_percent_of_the_mean_size": 2.6, "mean_absolute_difference_in_changes_between_members_as_percent_of_their_mean_size": 21.7}, "RPBE against r²SCAN+rVV10": {"on_each_member's_sign": {"agree": 3, "disagree": 0}, "on_each_pair's_order": {"agree": 2, "disagree": 0, "too_close_to_tell": 1}, "mean_difference": 0.347, "mean_absolute_difference_as_percent_of_the_mean_size": 29.8, "mean_absolute_difference_in_changes_between_members_as_percent_of_their_mean_size": 30.4}, "ωB97M-V on a cluster against r²SCAN+rVV10": {"on_each_member's_sign": {"agree": 3, "disagree": 0}, "on_each_pair's_order": {"agree": 3, "disagree": 0}, "mean_difference": 0.267, "mean_absolute_difference_as_percent_of_the_mean_size": 22.9, "mean_absolute_difference_in_changes_between_members_as_percent_of_their_mean_size": 43.5}}}, {"quantity": "the adsorption energy, in eV", "methods_and_checks": ["Plane-wave PAW DFT on slabs in VASP 6.6.1, with no zero-point terms. A learned potential proposed the structures, r²SCAN+rVV10 converged them, and any other method is a single point on those. Where 17 saddles from the same search were set against experiments, mostly for small molecules on silicon and metals, r²SCAN+rVV10's energy from the gas was off by 0.38 eV on average (70% of their mean size), and too low in 16. Against seven measured activation energies of eliminations from silanes, halodisilanes and germanes in the gas, r²SCAN+rVV10 with zero-point terms was off by 0.18 eV on average (8%), and missed our mark on the changes between like reactions (0.28 eV off, or about 100% of their mean size). On those molecules ωB97M-V (7%) and CCSD(T) (5%) met our marks. The highest step of one atom's removal didn't predict the measured activation energies of eight whole etches of Si and SiO₂, and missed our mark. Three of those, all by halogens or their atoms, had a stage for which no path to a stable product was found, and the other five were off by 0.8 eV on average (about 80%). These checks, and any counts of repeated searches, are from calculations in our DFT code, another code. The quickest 26 of 28 steps that were searched afresh in both codes had the same sort of outcome, though in one a search found only a part of the path. Their r²SCAN+rVV10 barriers and other energies differed by a mean 0.018 eV (under 2%), and by at most 0.05 eV but for two reaction energies (0.13 and 0.28 eV), whose searches probably found different products. The other 2 weren't compared. RPBE has no dispersion term, so can put a state that dispersion binds, as it does a large adsorbed molecule, far too high. The methods' agreement is therefore also counted without it. A value “on a cluster” is a hybrid's on the slab, corrected to the named method on a cluster that is cut from it, and so isn't independent of that hybrid's."], "members": [{"member": "to *Ge (a back bond)", "note": "Its own record lists a doubt.", "r²SCAN+rVV10": -0.56, "HSE06-D3(BJ)": -0.48, "rev-vdW-DF2": -0.51, "RPBE": -0.21, "ωB97M-V on a cluster": -0.51}, {"member": "to *Si (a back bond)", "note": "Its own record lists a doubt.", "r²SCAN+rVV10": -0.57, "HSE06-D3(BJ)": -0.49, "rev-vdW-DF2": -0.52, "RPBE": -0.19, "ωB97M-V on a cluster": -0.52}, {"member": "to *SiH (a dimer bond)", "note": "Its own record lists a doubt.", "r²SCAN+rVV10": -0.57, "HSE06-D3(BJ)": -0.49, "rev-vdW-DF2": -0.52, "RPBE": -0.19, "ωB97M-V on a cluster": -0.5}], "agreement": {"margin": 0.03, "all methods but RPBE and ωB97M-V on a cluster": {"on_each_member's_sign": {"agree": 3, "disagree": 0}, "on_each_pair's_order": {"agree": 0, "disagree": 0, "too_close_to_tell": 3}}, "all methods": {"on_each_member's_sign": {"agree": 3, "disagree": 0}, "on_each_pair's_order": {"agree": 0, "disagree": 0, "too_close_to_tell": 3}}, "HSE06-D3(BJ) against r²SCAN+rVV10": {"on_each_member's_sign": {"agree": 3, "disagree": 0}, "on_each_pair's_order": {"agree": 0, "disagree": 0, "too_close_to_tell": 3}, "mean_difference": 0.08, "mean_absolute_difference_as_percent_of_the_mean_size": 14.1, "mean_absolute_difference_in_changes_between_members_as_percent_of_their_mean_size": null}, "rev-vdW-DF2 against r²SCAN+rVV10": {"on_each_member's_sign": {"agree": 3, "disagree": 0}, "on_each_pair's_order": {"agree": 0, "disagree": 0, "too_close_to_tell": 3}, "mean_difference": 0.05, "mean_absolute_difference_as_percent_of_the_mean_size": 8.8, "mean_absolute_difference_in_changes_between_members_as_percent_of_their_mean_size": null}, "RPBE against r²SCAN+rVV10": {"on_each_member's_sign": {"agree": 3, "disagree": 0}, "on_each_pair's_order": {"agree": 0, "disagree": 0, "too_close_to_tell": 3}, "mean_difference": 0.37, "mean_absolute_difference_as_percent_of_the_mean_size": 65.3, "mean_absolute_difference_in_changes_between_members_as_percent_of_their_mean_size": null}, "ωB97M-V on a cluster against r²SCAN+rVV10": {"on_each_member's_sign": {"agree": 3, "disagree": 0}, "on_each_pair's_order": {"agree": 0, "disagree": 0, "too_close_to_tell": 3}, "mean_difference": 0.0567, "mean_absolute_difference_as_percent_of_the_mean_size": 10.0, "mean_absolute_difference_in_changes_between_members_as_percent_of_their_mean_size": null}}}, {"quantity": "the reaction energy, in eV", "methods_and_checks": ["Plane-wave PAW DFT on slabs in VASP 6.6.1, with no zero-point terms. A learned potential proposed the structures, r²SCAN+rVV10 converged them, and any other method is a single point on those. Where 17 saddles from the same search were set against experiments, mostly for small molecules on silicon and metals, r²SCAN+rVV10's energy from the gas was off by 0.38 eV on average (70% of their mean size), and too low in 16. Against seven measured activation energies of eliminations from silanes, halodisilanes and germanes in the gas, r²SCAN+rVV10 with zero-point terms was off by 0.18 eV on average (8%), and missed our mark on the changes between like reactions (0.28 eV off, or about 100% of their mean size). On those molecules ωB97M-V (7%) and CCSD(T) (5%) met our marks. The highest step of one atom's removal didn't predict the measured activation energies of eight whole etches of Si and SiO₂, and missed our mark. Three of those, all by halogens or their atoms, had a stage for which no path to a stable product was found, and the other five were off by 0.8 eV on average (about 80%). These checks, and any counts of repeated searches, are from calculations in our DFT code, another code. The quickest 26 of 28 steps that were searched afresh in both codes had the same sort of outcome, though in one a search found only a part of the path. Their r²SCAN+rVV10 barriers and other energies differed by a mean 0.018 eV (under 2%), and by at most 0.05 eV but for two reaction energies (0.13 and 0.28 eV), whose searches probably found different products. The other 2 weren't compared. RPBE has no dispersion term, so can put a state that dispersion binds, as it does a large adsorbed molecule, far too high. The methods' agreement is therefore also counted without it. A value “on a cluster” is a hybrid's on the slab, corrected to the named method on a cluster that is cut from it, and so isn't independent of that hybrid's."], "members": [{"member": "to *Ge (a back bond)", "note": "Its own record lists a doubt.", "r²SCAN+rVV10": 0.09, "HSE06-D3(BJ)": 0.31, "rev-vdW-DF2": 0.19, "RPBE": 0.56, "ωB97M-V on a cluster": 0.19}, {"member": "to *Si (a back bond)", "note": "Its own record lists a doubt.", "r²SCAN+rVV10": -0.15, "HSE06-D3(BJ)": 0.08, "rev-vdW-DF2": -0.09, "RPBE": 0.26, "ωB97M-V on a cluster": -0.08}, {"member": "to *SiH (a dimer bond)", "note": "Its own record lists a doubt.", "r²SCAN+rVV10": -0.8, "HSE06-D3(BJ)": -0.6, "rev-vdW-DF2": -0.69, "RPBE": -0.27, "ωB97M-V on a cluster": -0.77}], "agreement": {"margin": 0.03, "all methods but RPBE and ωB97M-V on a cluster": {"on_each_member's_sign": {"agree": 2, "disagree": 1}, "on_each_pair's_order": {"agree": 3, "disagree": 0}}, "all methods": {"on_each_member's_sign": {"agree": 2, "disagree": 1}, "on_each_pair's_order": {"agree": 3, "disagree": 0}}, "HSE06-D3(BJ) against r²SCAN+rVV10": {"on_each_member's_sign": {"agree": 2, "disagree": 1}, "on_each_pair's_order": {"agree": 3, "disagree": 0}, "mean_difference": 0.217, "mean_absolute_difference_as_percent_of_the_mean_size": 62.5, "mean_absolute_difference_in_changes_between_members_as_percent_of_their_mean_size": 3.4}, "rev-vdW-DF2 against r²SCAN+rVV10": {"on_each_member's_sign": {"agree": 3, "disagree": 0}, "on_each_pair's_order": {"agree": 3, "disagree": 0}, "mean_difference": 0.09, "mean_absolute_difference_as_percent_of_the_mean_size": 26.0, "mean_absolute_difference_in_changes_between_members_as_percent_of_their_mean_size": 5.6}, "RPBE against r²SCAN+rVV10": {"on_each_member's_sign": {"agree": 2, "disagree": 1}, "on_each_pair's_order": {"agree": 3, "disagree": 0}, "mean_difference": 0.47, "mean_absolute_difference_as_percent_of_the_mean_size": 135.6, "mean_absolute_difference_in_changes_between_members_as_percent_of_their_mean_size": 13.5}, "ωB97M-V on a cluster against r²SCAN+rVV10": {"on_each_member's_sign": {"agree": 3, "disagree": 0}, "on_each_pair's_order": {"agree": 3, "disagree": 0}, "mean_difference": 0.0667, "mean_absolute_difference_as_percent_of_the_mean_size": 19.2, "mean_absolute_difference_in_changes_between_members_as_percent_of_their_mean_size": 7.9}}}]}